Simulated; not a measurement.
{"formula": "CaSiP2", "space_group": "P4_12_12", "property": "effective masses", "method": {"name": "r²SCAN without spin–orbit coupling or phonons, as the bare bands' conductivity masses, averaged over each edge's carriers at 300 K", "program": "The DFT code and BoltzTraP2 26.3.1", "known_error": "In our tests against HSE06 with spin–orbit coupling, r²SCAN's mean masses were 8% off for the electrons of 12 semiconductors and 13% off for the holes of nine, which were mostly too light."}, "notes": ["A carrier's mass is the harmonic mean over directions.", "The distance to the next band is the least at one k-point, among the states within 0.1 eV of the edge.", "The remaining notes are on the crystal's structure and ground state.", "The gap in r²SCAN is typically 20 to 30% too narrow, by our tests."], "values": {"electron_mass_mₑ": 0.4, "electron_masses_by_direction_mₑ": {"in the ab plane": 0.33, "along c": 0.69}, "electron_density_of_states_mass_mₑ": 0.4, "effective_density_of_conduction_states_at_300_K_per_cm3": 6.3e+18, "conduction_bottom_at": "Γ", "distance_to_the_next_conduction_band_eV": 0.0, "hole_mass_mₑ": 1.5, "hole_masses_by_direction_mₑ": {"in the ab plane": 1.1, "along c": 7.1}, "hole_density_of_states_mass_mₑ": 1.9, "effective_density_of_valence_states_at_300_K_per_cm3": 6.3e+19, "valence_top_at": "Γ", "distance_to_the_next_valence_band_eV": 0.0}, "structure": {"cell": {"a": 7.185, "c": 26.24}, "sites": [["Ca", "8b", 0.1229, 0.1544, 0.0689], ["Ca", "8b", 0.1286, 0.3444, 0.6858], ["Si", "8b", 0.1148, 0.627, 0.7943], ["Si", "8b", 0.1157, 0.124, 0.8], ["P", "4a", 0.3653, 0.3653, 0], ["P", "4a", 0.8831, 0.8831, 0], ["P", "8b", 0.0668, 0.8688, 0.8482], ["P", "8b", 0.072, 0.3821, 0.8474], ["P", "8b", 0.1132, 0.6324, 0.4917]], "relaxed_in": "r²SCAN", "starting_structure": "a calculated one from the Materials Project"}, "ground_state": {"method": "r²SCAN", "program": "dft", "energy_above_hull_meV_per_atom": 14, "magnetic_order": "none"}, "notes_on_the_results": {"notes": ["The remaining notes are on the crystal's structure and ground state.", "An estimate puts this formula's other structure higher. It rests on a stored DFT result in the DFT code's r²SCAN+rVV10, shifted by a fit to the scale of the DFT code's r²SCAN. Only the shift depends on a structure that a learned potential relaxed."]}, "run_times": {"this_property": ["r²SCAN single point with band energies, 6 runs (64 atoms, 16 k-points): from 46 s (bands at 10 k-points) to 6.6 min (bands at 320 k-points) on 16 vCPUs (AMD EPYC), summing to 22 min.", "BoltzTraP2, band interpolation and Boltzmann transport (64 atoms, 20 bands, 249 irreducible k-points): 5 s on 4 vCPUs (AMD EPYC).", "Together these used 5.9 vCPU-hours."]}}